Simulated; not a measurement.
{"formula": "Sr2GaZrS5", "space_group": "Cmc2_1", "property": "electric field gradients and quadrupole couplings", "method": {"name": "r²SCAN", "program": "dft", "known_error": "In our tests on 74 crystals, none a known magnet or with a U, 83 quadrupole couplings lay typically 10% from the measured ones, but small ones can be far off, and in four salts with nearly degenerate d orbitals Fe's Mössbauer splittings were mostly 1.6 to 3 times too large."}, "notes": ["The gradients are for atoms at rest. Vzz is the tensor's principal value of largest size. A coupling is the size of eQVzz/h, for the isotope's tabulated quadrupole moment Q (Stone, IAEA, INDC(NDS)-0833, 2021). A site's number counts its element's sites in the structure's order.", "The gradients are those of the magnetic state, whose order, uneven filling of the orbitals or slight distortion can give a site a gradient or an asymmetry that the structure's symmetry forbids. Where it makes a site's atoms differ, the largest is given. An NQR line leaves out the hyperfine field of that order, which would split it."], "caution": "Some of these results are doubtful; see the notes after them.", "values": {"sites": {"Sr1": {"Vzz_1e21_V_per_m2": -3.75, "asymmetry": 0.57, "isotope": "87Sr", "quadrupole_coupling_size_MHz": 27.6, "highest_NQR_line_MHz": 4.48}, "Sr2": {"Vzz_1e21_V_per_m2": -2.35, "asymmetry": 0.58, "isotope": "87Sr", "quadrupole_coupling_size_MHz": 17.3, "highest_NQR_line_MHz": 2.81}, "Ga": {"Vzz_1e21_V_per_m2": -6.11, "asymmetry": 0.93, "Vzz_axis": "towards a neighbouring S", "isotope": "69Ga", "quadrupole_coupling_size_MHz": 25.3, "highest_NQR_line_MHz": 14.3}, "Zr": {"Vzz_1e21_V_per_m2": 3.93, "asymmetry": 0.71, "isotope": "91Zr", "quadrupole_coupling_size_MHz": 16.7, "highest_NQR_line_MHz": 4.64}, "S1": {"Vzz_1e21_V_per_m2": 10.3, "asymmetry": 0.44, "isotope": "33S", "quadrupole_coupling_size_MHz": 17.3, "highest_NQR_line_MHz": 8.9}, "S2": {"Vzz_1e21_V_per_m2": 1.7, "asymmetry": 0.4, "isotope": "33S", "quadrupole_coupling_size_MHz": 2.85, "highest_NQR_line_MHz": 1.46}, "S3": {"Vzz_1e21_V_per_m2": 5.26, "asymmetry": 0.27, "isotope": "33S", "quadrupole_coupling_size_MHz": 8.83, "highest_NQR_line_MHz": 4.47}, "S4": {"Vzz_1e21_V_per_m2": 1.76, "asymmetry": 0.21, "isotope": "33S", "quadrupole_coupling_size_MHz": 2.95, "highest_NQR_line_MHz": 1.48}, "S5": {"Vzz_1e21_V_per_m2": 10.6, "asymmetry": 0.14, "isotope": "33S", "quadrupole_coupling_size_MHz": 17.8, "highest_NQR_line_MHz": 8.94}}}, "structure": {"cell": {"a": 3.882, "b": 17.343, "c": 12.297}, "sites": [["Sr", "4a", 0, 0.1176, 0], ["Sr", "4a", 0, 0.1335, 0.3716], ["Ga", "4a", 0, 0.4444, 0.2512], ["Zr", "4a", 0, 0.2097, 0.6633], ["S", "4a", 0, 0.0491, 0.6476], ["S", "4a", 0, 0.2921, 0.0221], ["S", "4a", 0, 0.3148, 0.3127], ["S", "4a", 0, 0.3522, 0.6812], ["S", "4a", 0, 0.4969, 0.9114]], "relaxed_in": "r²SCAN", "starting_structure": "a calculated one from the Alexandria database"}, "ground_state": {"method": "r²SCAN", "program": "dft", "energy_above_hull_meV_per_atom": 73, "magnetic_order": "antiferromagnetic"}, "notes_on_the_results": {"notes": ["By Löwdin's projections, Ga's p orbital along the axis of Vzz holds 0.60 electrons, and the two across it 0.56 each on average. These counts move charge from anions to cations, so they compare only between sites with like neighbours, and to about 0.03 electron. In our tests an imbalance of under 0.2 electron followed the gradient poorly.", "At Sr1, Sr2, Zr, S1, S2, S3, S4 and S5, a coarser mesh of k-points may change the gradient by up to a quarter, or by 0.04 × 10²¹ V/m² where it is small.", "Where the asymmetry is near 1, Vzz's sign and axis say little.", "The remaining notes are on the crystal's structure and ground state.", "Only some starts reach its moments, and DFT often gives such a metal moments that the real one lacks, so this one's may not be real."]}, "run_times": {"this_property": ["r²SCAN single point with electric field gradients, 2 runs (36 atoms, spin-polarised): 2.3 min (72 k-points) and 3.7 min (120 k-points) on 16 vCPUs (AMD EPYC).", "r²SCAN single point (36 atoms, 120 k-points, spin-polarised): 6.7 min on 16 vCPUs (AMD EPYC).", "Together these used 3.4 vCPU-hours."]}}